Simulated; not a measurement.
{"material": "Immm Nb₃B₄(001) on Fm-3m TiC(100)", "family": "joints between two conductors", "design": {"substrate": "TiC", "film": "Nb3B4", "fit": 1}, "method": "One abrupt interface between two stoichiometric slabs in vacuum, at 0 K, with the film strained to the substrate. Indices are on the axes of each space group's standard setting. Each crystal was relaxed beforehand in r²SCAN+rVV10 in VASP. The learned potential PET-MAD ranked its faces and endings, and with D3 chose the arrangement, and but for magnetic metals and some other magnets set the film's thinning and inner displacements and each slab's far face, which DFT holds as they are. r²SCAN+rVV10 in our DFT code (PAW, 480 eV, dipole correction) relaxed up to 6 Å on each side of the interface, and the same atoms of each slab alone, for up to three pairs of endings. The values are those of the pair with the highest work of separation less the cost of its two cuts, which is the potential's less what the bare slabs gain in DFT.", "check_against_measurements": {"summary": "The works were compared with published values for 30 pairs. The 6 pairs of solid elements, whose values rest on estimated surface energies, were 0.27 J/m² off (root mean square), but the 24 of a metal on a carbide, nitride or boride, mostly measured as liquid drops and then raised by 28% (the median by which the solid metals' calculated surface energies exceed their liquids' measured surface tensions), were 1.3 J/m² too high on average, and their differences hardly beat predicting none (1.15 against 1.26 J/m²). The work functions of 41 faces, nearly all of elements, were 0.31 eV off, and 0.11 eV too low on average. Works between other compounds, and the distance, are unchecked. About a fifth of the library was added after this comparison: most of its magnets, ordered alloys and semimetals, every crystal of over 24 atoms, and those with Pr, Nd or a noble gas.", "properties": {"work of separation": {"bar": "missed, with an error in a change of 1.18 J/m², against a bar of 0.45 and 1.44 for predicting no change", "least_change_taken_as_resolved": "1.45 J/m²"}, "contact potential": {"bar": "missed, with an error in a change of 0.41 eV, against a bar of 0.30 and 0.82 for predicting no change", "least_change_taken_as_resolved": "0.45 eV"}}}, "warnings": ["Nothing tests how far the two crystals would react in time, or whether this interface could be grown. Other faces, endings or oxygen contents can give very different values."], "caution": "Some of these results are doubtful; see the notes after them.", "substrate": {"formula": "TiC", "space_group": "Fm-3m", "lattice_lengths_A": [4.326, 4.326, 4.326], "face": "(100)", "cells_in_the_ending": 1, "outer_planes_before_relaxing": "TiC, TiC at 2.2 Å", "on_the_relaxed_bare_face": "each element's outermost atom lies at a depth of 0.0 Å for C and 0.1 Å for Ti", "bare_work_function_eV": 4.56}, "film": {"formula": "Nb3B4", "space_group": "Immm", "lattice_lengths_A": [3.141, 3.298, 14.069], "face": "(001)", "cells_in_the_ending": 1, "outer_planes_before_relaxing": "Nb, B at 0.7 Å, B at 1.7 Å, Nb at 2.6 Å", "on_the_relaxed_bare_face": "each element's outermost atom lies at a depth of 0.0 Å for Nb and 0.7 Å for B", "note": "The lattice lengths are the unstrained crystal's, and the bare levels the strained film's.", "bare_work_function_eV": 4.03}, "fit": "8 cells of Nb₃B₄(001) on 9 of TiC(100), with [1-10] along [011], in 84.2 Å² and 220 atoms; the film is strained by +3.3% and −1.6% in the plane and −0.1% along its normal", "values": {"work_of_separation_J_per_m2": 3.51, "shortest_distance_across_A": 1.68, "contact_potential_eV": -0.54}, "standard_errors": {}, "definitions": {"work_of_separation_J_per_m2": "The energy to part the interface into two relaxed slabs, with the film still strained.", "shortest_distance_across_A": "The shortest distance between an atom of the substrate and one of the film.", "contact_potential_eV": "The film's work function less the substrate's, on the bare faces that join."}, "search": ["the learned potential PET-MAD, with D3's dispersion, relaxed 32 placings, and has a work of separation of 3.96 J/m² for this one", "TiC ends, before relaxing and in one cell of its face, in TiC, TiC at 2.2 Å", "Nb₃B₄ ends, before relaxing and in one cell of its face, in Nb, B at 0.7 Å, B at 1.7 Å, Nb at 2.6 Å"], "other_endings": [], "bonding": "shortest distance across 1.68 Å (B–C, the film's atom first); contacts within 1.17 times their covalent radii and 0.7 Å of both atoms' shortest: B–C 1.2 per nm² at 1.68 Å, Nb–C 14.2 per nm² at 2.30–2.61 Å, Nb–Ti 19.0 per nm² at 2.60–3.12 Å", "structure": {"cell_A": [[9.177, 0.0, 0.0], [0.0, 9.177, 0.0], [0.0, 0.0, 38.4]], "symbols": "Ti C Ti C Ti C Ti C Ti C Ti C Ti C Ti C Ti C Ti C Ti C Ti C Ti C Ti C Ti C Ti C Ti C Ti C Ti C Ti C Ti C Ti C Ti C Ti C Ti C Ti C Ti C Ti C Ti C Ti C Ti C Ti C Ti C Ti C Ti C Ti C Ti C Ti C Ti C Ti C Ti C Ti C Ti C Ti C Ti C Ti C Ti C Ti C Ti C Ti C Ti C Ti C Ti C Ti C Nb B B Nb B B Nb Nb B B Nb B B Nb Nb B B Nb B B Nb Nb B B Nb B B Nb Nb B B Nb B B Nb Nb B B Nb B B Nb Nb B B Nb B B Nb Nb B B Nb B B Nb Nb B B Nb B B Nb Nb B B Nb B B Nb Nb B B Nb B B Nb Nb B B Nb B B Nb Nb B B Nb B B Nb Nb B B Nb B B Nb Nb B B Nb B B Nb Nb B B Nb B B Nb", "substrate_atoms": 108, "positions_from_the_learned_potential_A": [[1.53, 1.53, 6.72], [9.18, 0.0, 6.62], [9.18, 0.0, 8.81], [1.53, 1.53, 8.79], [1.53, 1.53, 10.95], [9.18, 9.18, 10.94], [9.17, 9.17, 13.09], [1.53, 1.53, 13.12], [1.53, 1.53, 15.13], [0.01, 0.01, 15.3], [9.09, 9.09, 17.36], [1.53, 1.53, 18.72], [1.53, 4.59, 6.72], [9.18, 3.06, 6.62], [9.18, 3.06, 8.81], [1.53, 4.59, 8.79], [1.53, 4.59, 10.95], [9.18, 3.06, 10.94], [9.16, 3.07, 13.09], [1.53, 4.58, 13.11], [1.53, 4.54, 15.26], [0.01, 3.05, 15.3], [9.08, 3.16, 17.37], [1.53, 4.54, 17.46], [1.53, 7.65, 6.72], [9.18, 6.12, 6.62], [9.18, 6.12, 8.81], [1.53, 7.65, 8.79], [1.53, 7.65, 10.95], [9.18, 6.12, 10.94], [0.01, 6.12, 13.1], [1.53, 7.65, 13.11], [1.53, 7.69, 15.26], [9.17, 6.12, 15.26], [0.08, 6.13, 17.24], [1.53, 7.7, 17.46], [4.59, 1.53, 6.72], [3.06, 0.0, 6.62], [3.06, 0.0, 8.81], [4.59, 1.53, 8.79], [4.59, 1.53, 10.95], [3.06, 9.18, 10.94], [3.07, 9.17, 13.09], [4.59, 1.53, 13.11], [4.54, 1.53, 15.26], [3.05, 0.0, 15.3], [3.16, 9.08, 17.37], [4.54, 1.53, 17.46], [4.59, 4.59, 6.72], [3.06, 3.06, 6.62], [3.06, 3.06, 8.81], [4.59, 4.59, 8.79], [4.59, 4.59, 10.95], [3.06, 3.06, 10.94], [3.07, 3.07, 13.09], [4.59, 4.59, 13.12], [4.61, 4.61, 15.24], [3.05, 3.05, 15.3], [3.15, 3.15, 17.36], [4.61, 4.62, 17.62], [4.59, 7.65, 6.72], [3.06, 6.12, 6.62], [3.06, 6.12, 8.81], [4.59, 7.65, 8.79], [4.59, 7.65, 10.95], [3.06, 6.12, 10.94], [3.05, 6.12, 13.1], [4.59, 7.65, 13.12], [4.61, 7.63, 15.24], [3.06, 6.11, 15.26], [2.98, 6.11, 17.25], [4.62, 7.62, 17.63], [7.65, 1.53, 6.72], [6.12, 0.0, 6.62], [6.12, 0.0, 8.81], [7.65, 1.53, 8.79], [7.65, 1.53, 10.95], [6.12, 9.18, 10.94], [6.12, 0.01, 13.1], [7.65, 1.53, 13.11], [7.69, 1.53, 15.26], [6.12, 9.17, 15.26], [6.13, 0.08, 17.24], [7.7, 1.53, 17.46], [7.65, 4.59, 6.72], [6.12, 3.06, 6.62], [6.12, 3.06, 8.81], [7.65, 4.59, 8.79], [7.65, 4.59, 10.95], [6.12, 3.06, 10.94], [6.12, 3.05, 13.1], [7.65, 4.59, 13.12], [7.63, 4.61, 15.24], [6.12, 3.06, 15.26], [6.11, 2.98, 17.25], [7.62, 4.62, 17.63], [7.65, 7.65, 6.72], [6.12, 6.12, 6.62], [6.12, 6.12, 8.81], [7.65, 7.65, 8.79], [7.65, 7.65, 10.95], [6.12, 6.12, 10.94], [6.12, 6.12, 13.1], [7.65, 7.65, 13.12], [7.63, 7.63, 15.24], [6.12, 6.12, 15.3], [6.12, 6.12, 17.4], [7.62, 7.62, 17.61], [6.12, 6.11, 31.78], [6.12, 3.82, 31.1], [7.27, 4.97, 30.14], [4.97, 4.97, 29.25], [4.97, 2.67, 28.35], [3.82, 6.12, 27.39], [3.83, 3.82, 26.66], [6.12, 3.82, 24.84], [6.12, 6.12, 24.12], [4.97, 4.97, 23.16], [4.97, 7.26, 22.26], [4.97, 4.96, 21.38], [3.82, 3.81, 20.47], [3.95, 6.13, 19.66], [1.53, 6.11, 31.78], [1.53, 3.82, 31.1], [2.68, 4.97, 30.14], [0.38, 4.97, 29.25], [0.38, 2.67, 28.35], [8.41, 6.12, 27.39], [8.41, 3.82, 26.66], [1.53, 3.82, 24.84], [1.53, 6.12, 24.11], [0.38, 4.97, 23.15], [0.39, 7.26, 22.25], [0.38, 4.98, 21.33], [8.42, 3.81, 20.46], [8.29, 6.1, 19.66], [3.82, 3.82, 31.78], [3.82, 1.52, 31.1], [4.97, 2.67, 30.14], [2.68, 2.67, 29.25], [2.68, 0.38, 28.35], [1.53, 3.82, 27.39], [1.53, 1.53, 26.66], [3.83, 1.53, 24.84], [3.82, 3.82, 24.11], [2.67, 2.67, 23.14], [2.67, 4.97, 22.25], [2.68, 2.68, 21.35], [1.53, 1.53, 20.41], [1.55, 3.87, 19.62], [6.12, 1.53, 31.78], [6.12, 8.41, 31.1], [7.27, 0.38, 30.14], [4.97, 0.38, 29.25], [4.97, 7.26, 28.35], [3.82, 1.53, 27.39], [3.83, 8.41, 26.66], [6.12, 8.41, 24.84], [6.12, 1.53, 24.11], [4.97, 0.38, 23.15], [4.98, 2.67, 22.25], [4.98, 0.38, 21.33], [3.82, 8.42, 20.46], [3.87, 1.54, 19.62], [8.41, 3.82, 31.78], [8.41, 1.52, 31.1], [0.38, 2.67, 30.14], [7.27, 2.67, 29.25], [7.27, 0.38, 28.35], [6.12, 3.82, 27.39], [6.12, 1.53, 26.66], [8.41, 1.53, 24.84], [8.42, 3.82, 24.11], [7.27, 2.67, 23.15], [7.27, 4.97, 22.26], [7.26, 2.67, 21.34], [6.12, 1.53, 20.46], [6.14, 3.95, 19.66], [1.53, 1.53, 31.78], [1.53, 8.41, 31.1], [2.68, 0.38, 30.14], [0.38, 0.38, 29.25], [0.38, 7.26, 28.35], [8.41, 1.53, 27.39], [8.41, 8.41, 26.66], [1.53, 8.41, 24.84], [1.53, 1.53, 24.11], [0.39, 0.39, 23.14], [0.38, 2.68, 22.25], [0.38, 0.38, 21.35], [8.42, 8.42, 20.47], [8.37, 1.51, 19.63], [3.82, 8.41, 31.78], [3.82, 6.11, 31.1], [4.97, 7.26, 30.14], [2.68, 7.26, 29.25], [2.68, 4.97, 28.35], [1.53, 8.41, 27.39], [1.53, 6.12, 26.66], [3.83, 6.12, 24.84], [3.82, 8.41, 24.11], [2.68, 7.26, 23.15], [2.68, 0.38, 22.25], [2.68, 7.25, 21.34], [1.53, 6.12, 20.46], [1.52, 8.37, 19.62], [8.41, 8.41, 31.78], [8.41, 6.11, 31.1], [0.38, 7.26, 30.14], [7.27, 7.26, 29.25], [7.27, 4.97, 28.35], [6.12, 8.41, 27.39], [6.12, 6.12, 26.66], [8.41, 6.12, 24.84], [8.42, 8.41, 24.11], [7.27, 7.26, 23.16], [7.27, 0.39, 22.25], [7.27, 7.27, 21.38], [6.12, 6.12, 20.51], [6.1, 8.28, 19.66]], "relaxed_positions_A": [[1.53, 1.53, 6.72], [9.18, 0.0, 6.62], [9.18, 0.0, 8.81], [1.53, 1.53, 8.79], [1.53, 1.53, 10.95], [9.18, 9.18, 10.94], [9.17, 9.17, 13.09], [1.53, 1.53, 13.14], [1.53, 1.53, 15.15], [0.0, 0.0, 15.29], [9.09, 9.09, 17.4], [1.53, 1.53, 18.76], [1.53, 4.59, 6.72], [9.18, 3.06, 6.62], [9.18, 3.06, 8.81], [1.53, 4.59, 8.79], [1.53, 4.59, 10.95], [9.18, 3.06, 10.94], [9.17, 3.07, 13.09], [1.53, 4.59, 13.11], [1.53, 4.55, 15.25], [0.0, 3.06, 15.29], [9.08, 3.15, 17.39], [1.53, 4.54, 17.47], [1.53, 7.65, 6.72], [9.18, 6.12, 6.62], [9.18, 6.12, 8.81], [1.53, 7.65, 8.79], [1.53, 7.65, 10.95], [9.18, 6.12, 10.94], [0.01, 6.12, 13.09], [1.53, 7.65, 13.11], [1.53, 7.68, 15.25], [9.17, 6.12, 15.27], [0.06, 6.12, 17.28], [1.53, 7.7, 17.47], [4.59, 1.53, 6.72], [3.06, 0.0, 6.62], [3.06, 0.0, 8.81], [4.59, 1.53, 8.79], [4.59, 1.53, 10.95], [3.06, 9.18, 10.94], [3.07, 9.17, 13.09], [4.59, 1.53, 13.11], [4.55, 1.53, 15.25], [3.06, 0.0, 15.29], [3.15, 9.08, 17.39], [4.54, 1.53, 17.47], [4.59, 4.59, 6.72], [3.06, 3.06, 6.62], [3.06, 3.06, 8.81], [4.59, 4.59, 8.79], [4.59, 4.59, 10.95], [3.06, 3.06, 10.94], [3.07, 3.07, 13.09], [4.59, 4.59, 13.12], [4.6, 4.6, 15.22], [3.05, 3.05, 15.29], [3.15, 3.15, 17.39], [4.62, 4.62, 17.68], [4.59, 7.65, 6.72], [3.06, 6.12, 6.62], [3.06, 6.12, 8.81], [4.59, 7.65, 8.79], [4.59, 7.65, 10.95], [3.06, 6.12, 10.94], [3.05, 6.12, 13.09], [4.59, 7.65, 13.12], [4.6, 7.64, 15.22], [3.07, 6.12, 15.27], [3.0, 6.12, 17.28], [4.62, 7.61, 17.65], [7.65, 1.53, 6.72], [6.12, 0.0, 6.62], [6.12, 0.0, 8.81], [7.65, 1.53, 8.79], [7.65, 1.53, 10.95], [6.12, 9.18, 10.94], [6.12, 0.01, 13.09], [7.64, 1.53, 13.11], [7.68, 1.53, 15.25], [6.12, 9.17, 15.27], [6.12, 0.06, 17.28], [7.7, 1.53, 17.47], [7.65, 4.59, 6.72], [6.12, 3.06, 6.62], [6.12, 3.06, 8.81], [7.65, 4.59, 8.79], [7.65, 4.59, 10.95], [6.12, 3.06, 10.94], [6.12, 3.05, 13.09], [7.65, 4.59, 13.12], [7.64, 4.6, 15.22], [6.12, 3.07, 15.27], [6.12, 3.0, 17.28], [7.61, 4.62, 17.65], [7.65, 7.65, 6.72], [6.12, 6.12, 6.62], [6.12, 6.12, 8.81], [7.65, 7.65, 8.79], [7.65, 7.65, 10.95], [6.12, 6.12, 10.94], [6.12, 6.12, 13.1], [7.65, 7.65, 13.12], [7.64, 7.64, 15.22], [6.12, 6.12, 15.29], [6.12, 6.12, 17.41], [7.61, 7.62, 17.69], [6.12, 6.12, 31.84], [6.12, 3.82, 31.15], [7.26, 4.97, 30.2], [4.97, 4.97, 29.3], [4.97, 2.68, 28.41], [3.82, 6.12, 27.45], [3.82, 3.82, 26.72], [6.12, 3.82, 24.89], [6.12, 6.12, 24.18], [4.97, 4.96, 23.21], [4.96, 7.27, 22.32], [4.96, 4.96, 21.42], [3.83, 3.83, 20.51], [3.98, 6.11, 19.68], [1.53, 6.12, 31.84], [1.53, 3.82, 31.15], [2.68, 4.97, 30.2], [0.38, 4.97, 29.3], [0.38, 2.68, 28.41], [8.41, 6.12, 27.45], [8.41, 3.82, 26.72], [1.53, 3.82, 24.89], [1.53, 6.12, 24.16], [0.38, 4.97, 23.19], [0.39, 7.26, 22.3], [0.38, 4.98, 21.35], [8.42, 3.82, 20.48], [8.26, 6.12, 19.68], [3.82, 3.82, 31.84], [3.82, 1.52, 31.15], [4.97, 2.67, 30.2], [2.68, 2.67, 29.3], [2.68, 0.38, 28.41], [1.53, 3.82, 27.45], [1.53, 1.53, 26.72], [3.82, 1.53, 24.89], [3.82, 3.82, 24.16], [2.67, 2.67, 23.19], [2.67, 4.98, 22.3], [2.68, 2.68, 21.38], [1.53, 1.53, 20.44], [1.54, 3.84, 19.66], [6.12, 1.53, 31.84], [6.12, 8.41, 31.15], [7.26, 0.38, 30.2], [4.97, 0.38, 29.3], [4.97, 7.26, 28.41], [3.82, 1.53, 27.45], [3.82, 8.41, 26.72], [6.12, 8.41, 24.89], [6.12, 1.53, 24.16], [4.97, 0.38, 23.19], [4.98, 2.67, 22.3], [4.98, 0.38, 21.35], [3.82, 8.42, 20.48], [3.84, 1.54, 19.66], [8.41, 3.82, 31.84], [8.41, 1.52, 31.15], [0.38, 2.67, 30.2], [7.26, 2.67, 29.3], [7.26, 0.38, 28.41], [6.12, 3.82, 27.45], [6.12, 1.53, 26.72], [8.41, 1.53, 24.89], [8.41, 3.82, 24.16], [7.27, 2.68, 23.19], [7.27, 4.96, 22.32], [7.25, 2.68, 21.35], [6.12, 1.53, 20.45], [6.12, 3.98, 19.68], [1.53, 1.53, 31.84], [1.53, 8.41, 31.15], [2.68, 0.38, 30.2], [0.38, 0.38, 29.3], [0.38, 7.26, 28.41], [8.41, 1.53, 27.45], [8.41, 8.41, 26.72], [1.53, 8.41, 24.89], [1.53, 1.53, 24.16], [0.39, 0.39, 23.19], [0.39, 2.67, 22.3], [0.38, 0.38, 21.38], [8.41, 8.4, 20.51], [8.39, 1.52, 19.66], [3.82, 8.41, 31.84], [3.82, 6.11, 31.15], [4.97, 7.26, 30.2], [2.68, 7.26, 29.3], [2.68, 4.97, 28.41], [1.53, 8.41, 27.45], [1.53, 6.12, 26.72], [3.82, 6.12, 24.89], [3.82, 8.41, 24.16], [2.68, 7.26, 23.19], [2.67, 0.39, 22.3], [2.68, 7.25, 21.35], [1.53, 6.12, 20.45], [1.52, 8.39, 19.66], [8.41, 8.41, 31.84], [8.41, 6.11, 31.15], [0.38, 7.26, 30.2], [7.26, 7.26, 29.3], [7.26, 4.97, 28.41], [6.12, 8.41, 27.45], [6.12, 6.12, 26.72], [8.41, 6.12, 24.89], [8.41, 8.41, 24.16], [7.27, 7.27, 23.21], [7.26, 0.39, 22.3], [7.28, 7.28, 21.42], [6.12, 6.12, 20.55], [6.12, 8.26, 19.68]], "largest_force_eV_per_A": 0.02}, "notes_on_the_results": {"warnings": ["The joined cell has rearranged, moving an atom of C in TiC by 1.3 Å, and another search could end elsewhere."]}, "run_times": ["structure search with the learned potential PET-MAD and D3 (220 atoms): 349 s on 16 vCPUs (AMD EPYC).", "r²SCAN+rVV10 relaxation of a slab in our DFT code, 3 runs (108 to 220 atoms): 63 to 366 s each on 16 vCPUs (AMD EPYC, Intel Xeon).", "r²SCAN+rVV10 single point of a slab in our DFT code (220 atoms): 437 s on 60 vCPUs (Intel Xeon).", "r²SCAN+rVV10 single point of a slab in our DFT code, 2 runs (108 to 112 atoms): 81 to 103 s each on 16 vCPUs (AMD EPYC, Intel Xeon)."]}